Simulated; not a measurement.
{"formula": "VO2", "space_group": "C2/m", "property": "electronic permittivity and Born charges", "method": {"name": "HSE06 perturbation theory, with the ions held, on the structure from r²SCAN+U (U = 1 eV on V), in its magnetic order", "program": "dft", "known_error": "In our tests of HSE06 on 15 magnetic insulators, beside four in which it gave no value or didn't finish, the electronic permittivity was typically 6% from the measured one, and no crystal's mean error was much over 10%, except in two compounds of Eu, whose values were 20 and 51% too high."}, "notes": ["The indices and the reflectance, at normal incidence, hold well below the gap and above the vibrations, and the polarisability is by Clausius and Mossotti's relation. A single permittivity is a mean over directions, and the single index and the reflectance follow from the mean electronic permittivity. The principal indices are listed lowest first, and the birefringence is their spread.", "Tensors have x along a and y in the plane of a and b, and a Born tensor is that of the atom at its site's listed position, with a row for each direction of the field. An element's sites are numbered in the structure's order.", "The remaining notes are on the crystal's structure and ground state.", "A real form can lie above another if it is made at high pressure or temperature. DFT can also misrank two forms, as r²SCAN puts rutile above anatase, and hcp Co above bcc.", "r²SCAN+U can choose the wrong magnetic order, or give one to a crystal that really has none.", "A U can give moments to a compound with one d electron that really has none, as it does the metal SrVO₃, and VO₂, whose ions really pair."], "caution": "Some of these results are doubtful; see the notes after them.", "values": {"electronic_permittivity": 7.36, "refractive_index": 2.71, "principal_refractive_indices": [2.654, 2.681, 2.802], "birefringence": 0.148, "reflectance_below_the_gap": 0.213, "electronic_polarisability_Å3_per_formula_unit": 4.81, "electronic_permittivity_tensor": [[7.38, 0, 0.3], [0, 7.04, 0], [0.3, 0, 7.66]], "born_charges_e": [{"site": "V1", "mean": 6.51, "tensor": [[6.64, 0, 1.67], [0, 6.01, 0], [1.68, 0, 6.88]]}, {"site": "V2", "mean": 6.42, "tensor": [[6.42, 0, -1.14], [0, 6.08, 0], [-1.16, 0, 6.76]]}, {"site": "O1", "mean": -3.1, "tensor": [[-3.07, 0, 1.66], [0, -3.24, 0], [1.49, 0, -3.0]]}, {"site": "O2", "mean": -3.23, "tensor": [[-3.29, 0, 1.96], [0, -2.81, 0], [2.23, 0, -3.6]]}, {"site": "O3", "mean": -3.3, "tensor": [[-3.35, 0.06, -2.08], [-0.35, -3.02, -0.48], [-2.13, -0.24, -3.52]]}]}, "measured": ["Measured on VO2 (P21/c): electronic permittivity 9.7.", "Measured on VO2 (P21/c): electronic permittivity 12 (295 K, infrared micro-transmission).", "Measured on VO2 (P21/c): refractive index 2.76 (at 3400 nm).", "Measured on VO2 (P21/c): refractive index 2.51 (at 630 nm)."], "structure": {"cell": {"a": 8.878, "b": 5.993, "c": 4.458, "beta": 90.48}, "sites": [["V", "4g", 0, 0.2396, 0], ["V", "4i", 0.2582, 0, 0.4866], ["O", "4i", 0.0972, 0, 0.7979], ["O", "4i", 0.3956, 0, 0.1997], ["O", "8j", 0.149, 0.2561, 0.2984]], "relaxed_in": "r²SCAN+U (U = 1 eV on V)", "starting_structure": "a calculated one from the Materials Project"}, "ground_state": {"method": "r²SCAN+U", "program": "dft", "energy_above_hull_meV_per_atom": 9, "magnetic_order": "ferromagnetic", "kind_of_order_is_decided_in_this_method": false}, "notes_on_the_results": {"notes": ["Where the gap without exact exchange is narrow or closed, as it is here, HSE06's electronic permittivity can be far off.", "The structure's stability wasn't tested in HSE06. In r²SCAN+U a vibration at Γ is imaginary, at 88i cm⁻¹.", "The remaining notes are on the crystal's structure and ground state.", "The crystal lies 9 meV per atom above another structure of this formula, one from our own calculations in space group P2_1/c.", "The magnetic order is undecided, since the lowest states are too close to rank with confidence.", "The gap depends on the order: in r²SCAN+U and on the same k-points, another state, with opposed spins and no net moment, has a gap that is 0.49 eV wider."]}, "run_times": {"this_property": ["HSE06 single point (12 atoms, 64 k-points, spin-polarised): 3.4 min on 16 vCPUs (AMD EPYC).", "HSE06 DFPT permittivity and Born charges with their ground state (12 atoms, 64 k-points, spin-polarised): 37 min on 16 vCPUs (AMD EPYC).", "HSE06 DFPT permittivity and Born charges with their ground state (12 atoms, 288 k-points, spin-polarised): 73 min on 32 vCPUs (AMD EPYC).", "PBEsol+U single point, 5 runs (12 atoms, spin-polarised): from 3 s (50 k-points, light settings) to 18 s (324 k-points) on 4 vCPUs (AMD EPYC), summing to 46 s.", "PBEsol+U search for the lowest filling of the orbitals, 2 runs (12 atoms, 36 k-points, spin-polarised, light settings): 2 to 22 s each on 4 vCPUs (AMD EPYC).", "PBEsol+U single point with band energies, 3 runs (12 atoms, 324 k-points, spin-polarised): from 7 s (bands at 50 k-points) to 12 s (bands at 259 k-points) on 16 vCPUs (AMD EPYC), summing to 27 s.", "Together these used 50 vCPU-hours."]}}